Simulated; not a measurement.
{"formula": "V5Ir2Pt4", "space_group": "Pbam", "property": "electric field gradients and quadrupole couplings", "method": {"name": "r²SCAN", "program": "dft", "known_error": "These runs use the DFT code's usual PAW data, as the ground state did."}, "notes": ["The gradients are for atoms at rest. Vzz is the tensor's principal value of largest size. A coupling is the size of eQVzz/h, for the isotope's tabulated quadrupole moment Q (Stone, IAEA, INDC(NDS)-0833, 2021). A site's number counts its element's sites in the structure's order.", "Spin–orbit coupling is left out, which can move the gradients at and beside Ir and Pt. In our tests it moved some heavy elements' by next to nothing, and Bi's in Bi₂Se₃ by over half.", "The gradients are those of the magnetic state, whose order, uneven filling of the orbitals or slight distortion can give a site a gradient or an asymmetry that the structure's symmetry forbids. Where it makes a site's atoms differ, the largest is given. An NQR line leaves out the hyperfine field of that order, which would split it.", "The remaining notes are on the crystal's structure and ground state.", "r²SCAN can give a metal moments that are too large, or that the real one lacks, and can choose the wrong order."], "structure": {"cell": {"a": 6.949, "b": 16.595, "c": 2.738}, "sites": [["V", "2a", 0, 0, 0], ["V", "4g", 0.1268, 0.4343, 0], ["V", "4g", 0.2348, 0.2091, 0], ["Ir", "4h", 0.0419, 0.3051, 0.5], ["Pt", "4h", 0.0785, 0.8572, 0.5], ["Pt", "4h", 0.2147, 0.5697, 0.5]], "relaxed_in": "r²SCAN", "starting_structure": "a calculated one from the Alexandria database"}, "values": {"sites": {"V1": {"Vzz_1e21_V_per_m2": 3.45, "asymmetry": 0.05, "isotope": "51V", "quadrupole_coupling_size_MHz": 4.34, "highest_NQR_line_MHz": 0.929}, "V2": {"Vzz_1e21_V_per_m2": 2.12, "asymmetry": 0.31, "isotope": "51V", "quadrupole_coupling_size_MHz": 2.66, "highest_NQR_line_MHz": 0.565}, "V3": {"Vzz_1e21_V_per_m2": 5.37, "asymmetry": 0.28, "isotope": "51V", "quadrupole_coupling_size_MHz": 6.75, "highest_NQR_line_MHz": 1.43}, "Ir": {"Vzz_1e21_V_per_m2": -5.92, "asymmetry": 0.62, "Vzz_axis": "along c (towards a neighbouring Ir)", "isotope": "191Ir", "quadrupole_coupling_size_MHz": 117, "highest_NQR_line_MHz": 62.1}, "Pt1": {"Vzz_1e21_V_per_m2": -5.68, "asymmetry": 0.75}, "Pt2": {"Vzz_1e21_V_per_m2": -1.89, "asymmetry": 0.44}}}, "ground_state": {"method": "r²SCAN", "program": "dft", "energy_above_hull_meV_per_atom": 54, "magnetic_order": "antiferromagnetic"}, "notes_on_the_results": {"notes": ["By Löwdin's projections in the DFT code, Ir's d orbitals hold 7.92 electrons, and dxy + dx²−y² − (dxz + dyz)/2 − dz² is +0.04, with z along the axis of Vzz. These counts move charge from anions to cations, so they compare only between sites with like neighbours, and to about 0.03 electron. A positive imbalance makes Vzz more positive, but uneven p orbitals, which aren't counted, often outweigh it.", "The gradient at Pt1 and Pt2 is what is left of large parts that cancel.", "The gradient at Ir is less sure than the known error says.", "At V1, V2, V3, Pt1 and Pt2, a coarser mesh of k-points may change the gradient by up to a quarter, or by 0.04 × 10²¹ V/m² where it is small.", "We haven't compared a gradient at Pt1 and Pt2 with measurement, so the known error doesn't cover it."]}, "run_times": {"this_property": ["r²SCAN single point with electric field gradients (44 atoms, 168 k-points, spin-polarised): 12 min on 16 vCPUs (Intel Xeon).", "r²SCAN single point with electric field gradients on a coarser k-mesh as a check (44 atoms, 100 k-points, spin-polarised): 4.8 min on 16 vCPUs (Intel Xeon).", "r²SCAN single point (44 atoms, 180 k-points, spin-polarised): 5.4 min on 16 vCPUs (Intel Xeon).", "Together these used 5.8 vCPU-hours."]}}